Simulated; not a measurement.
{"formula": "Si3N4", "space_group": "P6_3/m", "property": "point defect", "of": {"defect": "Br on N's site", "site": ["N", "2c", "1/3", "2/3", 0.25]}, "method": {"name": "HSE06 supercell at one k-point, with the atoms relaxed from where r²SCAN left them after a search in PBEsol, and corrected for its size, with r²SCAN's changes of energy in a larger supercell of 168 atoms", "program": "VASP 6.6.1, with our DFT code for the band gap and the permittivities, and pydefect 0.10.1 for the correction", "known_error": "This sort of defect wasn't checked systematically, but donors' levels deeper than 0.1 eV were 0.3 eV from measured ones on average, and anion vacancies' 0.5 eV; those tests had no larger supercell and no relaxation in the hybrid. This method failed a later check on impurities of many sorts, though it would have passed without the cases in Ge. It missed 11 of 52 measured levels, and we allowed at most a fifth. With each missed one put at a band edge, it was off by 17% of the gap on average, and a guess of mid-gap by 24%. That leaves out 54 more, which it hadn't settled or hadn't been run for. Of the 33 in hosts other than Ge it missed 2, and was off by 9%, against that guess's 24%."}, "notes": ["Only the nearest neighbours are listed, so longer bonds may be left out. An element's sites are numbered in the order in which the structure lists them.", "The remaining notes are on the crystal's structure and ground state.", "The gap in r²SCAN is typically 20 to 30% too narrow, by our tests."], "caution": "Some of these results are doubtful; see the notes after them.", "values": {"host_band_gap_eV": 5.77, "stable_charges": [2, 1, 0], "further_charges_may_be_stable": true, "transition_levels": [{"charges": "+2/+1", "above_valence_band_eV": 2.44, "below_conduction_band_eV": 3.33}, {"charges": "+1/0", "above_valence_band_eV": 3.05, "below_conduction_band_eV": 2.71}], "capture_of_a_carrier": {"charge_before": 0, "captures": "hole", "zero_phonon_line_eV": 3.05, "relaxation_energy_eV": 1.13, "mean_phonon_energy_meV": 74, "huang_rhys_factor": null, "classical_barrier_to_nonradiative_capture_eV": 0.81, "emission_peak_if_radiative_eV": 1.92, "emission_width_at_300_K_eV": 0.72}}, "structure": {"cell": {"a": 7.606, "c": 2.906}, "sites": [["Si", "6h", 0.1755, 0.4061, 0.25], ["N", "2c", "1/3", "2/3", 0.25], ["N", "6h", 0.3303, 0.2991, 0.25]], "relaxed_in": "r²SCAN", "starting_structure": "a measured one from the Crystallography Open Database"}, "ground_state": {"method": "r²SCAN", "program": "our DFT code", "energy_above_hull_meV_per_atom": 0, "magnetic_order": "none"}, "notes_on_the_results": {"notes": ["Charges from +2 to 0 were calculated, in a supercell of 84 atoms whose images lie 9.6 Å apart. There, at one mean-value k-point, away from Γ, VASP relaxed 39 defect structures with PBEsol, and then, with r²SCAN, the best at each charge that the defect held. A relaxation stops, often at its first step in the second functional, once it is predicted to gain under 4 meV more in the first or 8 meV in the second, and that gain is counted. One that runs out of steps may have up to 50 meV left. The size correction (after Kumagai and Oba) uses a static permittivity of 7.7. Each of two sites of N had its own search through the charges. The numbers here are for the site N1, on which the defect costs least in r²SCAN, to within 0.05 eV, at a charge of 0.", "VASP then relaxed the perfect cell and three of the defect's structures in HSE06, on the same lattice. The perfect cell's atoms hardly moved. The valence-band top is the perfect cell's highest level, moved by r²SCAN's step from its k-point to the true top, and the gap of 5.8 eV is HSE06's by our DFT code.", "With r²SCAN, VASP also relaxed the states that are stable or nearly so in a larger supercell, of 168 atoms whose images lie 13.2 Å apart, and corrected them likewise. That changed their energies by +0.06 eV at +2, +0.06 eV at +1 and +0.05 eV at 0. HSE06 wasn't run in that cell, and its energies at those charges are given the same changes.", "As the Fermi level rises through the gap, the defect's charge goes from +2 to +1, then 0. (+2/+1) lies 2.44 eV above the valence-band top and 3.33 eV below the conduction-band bottom. (+1/0) lies 3.05 eV above the valence-band top and 2.71 eV below the conduction-band bottom. No negative state was found to be stable in the gap.", "Counting from the valence-band top, the study from r²SCAN's energies, in the same gap, has (+2/+1) at 2.39 eV; (+1/0) at 3.15 eV.", "At a charge of +2, it has 3 Si at 2.30 Å, where N had 3 Si at 1.73 Å. At a charge of +1, with one unpaired electron and 56% of the atoms' spin on one Si, it has 2 Si at 2.23 Å, where N had 3 Si at 1.73 Å (of which 1 Si is now 2.90 Å away), and one Si atom has moved 1.4 Å away from the defect's site. At a charge of 0, it has 2 Si at 2.22 Å, where N had 3 Si at 1.73 Å (of which 1 Si is now 3.13 Å away), and one Si atom has moved 1.6 Å away from the defect's site.", "The defect's own relaxation in HSE06 gained 0.00 eV at +2, 0.01 eV at +1 and 0.00 eV at 0.", "At a charge of 0 the defect can capture a hole from the valence-band top, which frees 3.05 eV. The atoms then move, by 9.0 amu^½ Å in mass-weighted distance, and give 1.13 eV to phonons, so the emission peaks at 1.92 eV. Of that relaxation, 0.17 eV is the correction for the cell's size, mostly for the ions' polarisation beyond it. The motion and its forces are only those within the cell. By the forces that set off that motion, the phonons' mean energy is 74 meV, and so the Huang–Rhys factor is 15. That makes the band 0.68 eV wide at half its height in the cold, and 0.72 eV at 300 K. The two states' parabolas cross 0.81 eV up, which is the classical barrier to capture without light. Any error in HSE06's gap passes into these energies. Stiff modes rule the phonons' mean energy, and far softer ones the atoms' motion, so that Huang–Rhys factor can't be trusted. In our one test, HSE06 put the emission of C in GaN 0.6 eV too low.", "No run was made at a negative charge, since the search stops where PBEsol shows no level of the defect's own for more electrons, so such a state isn't ruled out.", "The levels on the other site are only for information, and are from r²SCAN's energies in the first supercell, counted from HSE06's valence-band top. On N2 it costs 0.35 eV more in mid-gap, and has (+2/0) at 2.77 eV; (0/−1) at 3.16 eV; (−1/−2) at 3.80 eV; (−2/−3) at 5.23 eV; (−3/−4) at 5.67 eV.", "HSE06 often makes so wide a gap too narrow, by a few tenths of an eV or, in the widest, by over 2 eV, so levels may lie further from one edge or both than is given, and one just inside the true gap may be missed.", "The functionals r²SCAN, HSE06 and DD-RSH-CAM agree that this defect can turn positive (a donor level), and that it is stable at a charge of +2, +1 and 0. A level counts here however deep it is, and needn't dope the crystal. Further charges may be stable in each. Of the levels that can be compared, (+2/+1) differs most: r²SCAN, HSE06 and DD-RSH-CAM put it 41%, 42% and 46% of the way up their gaps, and differ by 5% of the gap. These results aren't independent: each hybrid starts from r²SCAN's structures and spins and tries no other charge, and r²SCAN takes HSE06's band edges."]}, "run_times": {"this_property": ["Our DFT code, r²SCAN single point (14 atoms, 72 k-points): 5 s on 4 vCPUs (AMD EPYC).", "Our DFT code, HSE06 single point with band energies (14 atoms, 63 k-points, bands at 6 k-points): 34 s on 16 vCPUs (AMD EPYC).", "Our DFT code, r²SCAN single point with band energies (14 atoms, 160 k-points, bands at 4 k-points): 6 s on 4 vCPUs (AMD EPYC).", "Our DFT code, r²SCAN DFPT Γ-point phonons, permittivity and Born charges with their ground state (14 atoms, 72 k-points, further k-points of its own for the field's response): 18 s on 16 vCPUs (AMD EPYC).", "pydefect, finite-size charge corrections, 44 runs: 2 to 4 s each on 4 vCPUs (AMD EPYC), summing to 2.0 min.", "Its runs, timed or not, include those on the perfect crystal, and the semilocal search for the defect's structures."]}}